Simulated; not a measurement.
{"formula": "LaIrAs", "space_group": "I4_1md", "property": "electron–phonon coupling and superconductivity", "method": {"name": "Harmonic phonons and their coupling to the electrons by linear response in PBEsol, with spin–orbit coupling, and then the isotropic Eliashberg equations, with an assumed μ* of 0.13, the conventional value (arXiv:cond-mat/9604124), which we take at the phonons' root mean square energy", "program": "dft", "known_error": "In our tests on 11 heavy superconductors it gave 0.4 to 3.4 times the measured transition temperatures, and typically 0.8 times."}, "notes": ["The mesh of phonons stands for a supercell 12 Å wide. The electrons' smearing of 0.4 eV, with which the phonons were calculated, can hide a weak charge-density wave. For the sums over the Fermi surface, the phonons and their coupling were interpolated onto a much denser mesh.", "Our own script gets the gap at 0 K, which is Δ and not 2Δ, from the isotropic transition by Mitrović's fit, the coherence length from that gap, and the penetration depth from λ and the plasma energy, as means over directions for a crystal without defects.", "It's in PBEsol since we don't run r²SCAN's linear response with spin–orbit coupling."], "caution": "Some of these results are doubtful; see the notes after them.", "values": {"electron_phonon_coupling_lambda": 0.84, "lambda_by_the_element_that_moves": {"La": 0.27, "Ir": 0.38, "As": 0.19}, "three_lowest_branches_share_of_lambda_percent": 36, "most_strongly_coupled_share_of_the_zone_that_gives_half_of_lambda_percent": 42, "superconducting_temperature_K": 4.4, "superconducting_temperature_at_other_mu_star_K": {"0.10": 5.5, "0.16": 3.4}, "superconducting_temperature_anisotropic_K": 4.5, "superconducting_temperature_by_mcmillans_formula_K": 4.6, "superconducting_temperature_by_allen_and_dynes_formula_K": 4.8, "superconducting_gap_meV": 0.7, "gap_spread_percent": 35, "london_penetration_depth_nm": 94, "coherence_length_nm": 56, "sommerfeld_coefficient_with_phonon_enhancement_mJ_per_K2_per_mol_of_formula_units": 7.4, "states_of_both_spins_at_fermi_level_per_eV_per_atom": 0.57, "plasma_energy_eV": 2.9, "root_mean_square_fermi_speed_1e6_m_per_s": 0.34, "coupling_weighted_logarithmic_mean_phonon_energy_meV": 9.5, "coupling_weighted_root_mean_square_phonon_energy_meV": 12, "lambda_times_mean_square_phonon_energy_meV2": 120, "phonon_energy_below_which_half_of_lambda_lies_meV": 9.4, "highest_phonon_energy_meV": 31}, "measured": ["Measured: electron–phonon coupling constant 0.58.", "Measured: electron–phonon coupling constant 0.58 (by McMillan's formula, review quoting the group's 2014 measurements).", "Measured: superconducting temperature 3.1 K."], "structure": {"cell": {"a": 4.225, "c": 14.901}, "sites": [["La", "4a", 0, 0, 0], ["Ir", "4a", 0, 0, 0.4135], ["As", "4a", 0, 0, 0.5792]], "relaxed_in": "r²SCAN", "starting_structure": "a calculated one from the Materials Project"}, "ground_state": {"method": "r²SCAN", "program": "dft", "energy_above_hull_meV_per_atom": 56, "magnetic_order": "none"}, "notes_on_the_results": {"notes": ["The values aren't for the structure given, but for the one to which it relaxes again in PBEsol without spin–orbit coupling, where its volume is 2.8% smaller.", "The anisotropic transition temperature is from equations that let the gap vary over the Fermi surface, and follow the density of states away from the Fermi level. At a quarter of that temperature, the middle 90% of the states at the Fermi level have gaps of 0.58 to 0.83 meV, a spread of 35% of their mean.", "With an eighth of the points on the mesh for the Fermi surface, λ comes out within 1%, and the transition within 0.1 K. The full mesh's density of states is within 3% of the converged one. The phonons' own mesh wasn't refined. The phonons were calculated directly at none of the wavevectors that would double the primitive cell, so an instability there could be missed."]}, "run_times": {"this_property": ["PBEsol single point, 2 runs (6 atoms): 4 s (64 k-points) and 9 s (800 k-points) on 4 vCPUs.", "PBEsol relaxation (6 atoms, 400 k-points, 6 steps): 13 s on 4 vCPUs (AMD EPYC).", "PBEsol+SOC DFPT electron–phonon coupling with its ground state, Boltzmann resistivity and Eliashberg equations (6 atoms, 243 k-points, 9-point q-mesh, 4,608-point fine k- and q-mesh): 29 min on 60 vCPUs (AMD EPYC).", "Together these used 29 vCPU-hours."]}}